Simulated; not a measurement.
{"formula": "KFeO2", "space_group": "Pbca", "property": "relaxed structure and ground state", "method": {"name": "B3LYP", "program": "dft", "in_general": "The crystal is relaxed with density functional theory in a plane-wave PAW code, using B3LYP, a hybrid functional that was fitted to molecules, with a fifth of exact exchange, with spin. DFT starts from a learned potential's guess (PET-MAD or PET-OMat) where that lies near the starting structure, and from the starting structure too where the guess goes far. A few collinear magnetic orders are tried wherever a moment survives, and the relaxation keeps the starting symmetry unless such an order lowers it. All this is at 0 K, for perfectly ordered crystals, without zero-point energy, spin–orbit coupling, a Hubbard U or long-range dispersion forces. Here r²SCAN relaxes each crystal first and searches its magnetic orders. B3LYP then relaxes it again on a coarser k-mesh, and its energy is corrected to the usual mesh by the change that r²SCAN shows between the two. In HSE06, where we tested it, that leaves an error of about 2 meV per atom in an insulator, and up to 20 in a metal. Where both functionals give a crystal no moments and a gap of over 0.15 eV, and r²SCAN shows that the coarser mesh displaces its structure, that is corrected in the same way."}, "values": {"volume_Å3_per_atom": 16.16, "density_g_per_cm3": 3.26, "formation_energy_eV_per_atom": -1.911, "band_gap_eV": 4.65, "least_direct_gap_eV": 4.65, "magnetic_order": "antiferromagnetic", "net_spin_moment_μB_per_formula_unit": 0.0, "largest_atomic_spin_moment_μB": 3.66}, "structure": {"cell": {"a": 5.675, "b": 11.378, "c": 16.017}, "sites": [["K", "8c", 0.2192, 0.234, 0.1842], ["K", "8c", 0.2387, 0.0079, 0.5595], ["Fe", "8c", 0.2345, 0.2357, 0.435], ["Fe", "8c", 0.2698, 0.5108, 0.8103], ["O", "8c", 0.0484, 0.5169, 0.2146], ["O", "8c", 0.0412, 0.6975, 0.0065], ["O", "8c", 0.1404, 0.5938, 0.395], ["O", "8c", 0.1716, 0.1658, 0.8444]], "relaxed_in": "B3LYP", "starting_structure": "a measured one from the Crystallography Open Database", "before_relaxation": {"space_group": "Pbca", "cell": {"a": 5.577, "b": 11.227, "c": 15.89}, "sites": [["K", "8c", 0.184, 0.238, 0.18], ["K", "8c", 0.242, 0.008, 0.572], ["Fe", "8c", 0.215, 0.237, 0.435], ["Fe", "8c", 0.243, 0.506, 0.817], ["O", "8c", 0.068, 0.519, 0.216], ["O", "8c", 0.091, 0.711, 0.017], ["O", "8c", 0.157, 0.584, 0.404], ["O", "8c", 0.218, 0.169, 0.839]]}}, "measured": ["Measured at an unlisted temperature: a = 5.577 Å, b = 11.227 Å and c = 15.890 Å (Tomkowicz and Szytuła, Journal of Physics and Chemistry of Solids 38, 1117, 1977; COD 1530885). The relaxed volume is 4.0% larger. In the measured cell, the relaxed fractional coordinates put the farthest atom 0.36 Å from its measured place. One K atom's nearest neighbours in the measured crystal include O at 2.82 Å, and in the relaxed one those two lie 3.34 Å apart, while another O has come from 3.17 to 2.85 Å."], "notes_on_the_results": {"notes": ["Relaxed KFeO₂: space group Pbca, 64 atoms in the primitive cell, 16.16 Å³ per atom, 3.26 g/cm³", "Neighbours: K1 has 9 O at 2.82 to 3.48 Å, 4 Fe at 3.35 to 3.54 Å and 1 K at 3.41 Å [1 more O at 3.82 Å]. K2 has 6 O (5 at 2.66 to 2.89 and 1 at 3.41 Å), 1 Fe at 3.27 Å and 2 K at 3.32 and 3.41 Å [2 more O at 3.66 to 3.68 Å]. Fe1 and Fe2 have 4 O at 1.87 to 1.88 Å [FeO₄ tetrahedron, angles 107 to 113°]. O1 and O4 have 2 Fe at 1.87 to 1.88 Å (132 to 139° apart) and 4 K (2 at 2.72 to 2.85 and 2 at 3.32 to 3.41 Å). O2 has 2 Fe at 1.87 Å (141° apart) and 4 K at 2.73 to 3.48 Å. O3 has 2 Fe at 1.88 Å (134° apart) and 3 K (1 at 2.66, 1 at 2.88 and 1 at 2.89 Å). The shortest Fe–Fe distance is 3.43 Å.", "DFT ends in this structure both from the starting structure and from a learned potential's guess. Those two relaxations were in r²SCAN, from whose result B3LYP went on.", "Formation energy: −1.911 eV per atom, from bcc K (space group Im-3m), ferromagnetic bcc Fe (space group Im-3m) and O₂ molecules.", "Magnetism: antiferromagnetic, with no net moment. Spins are opposed in all of the Fe2–Fe2 pairs at 3.43 Å and in all of the Fe1–Fe2 pairs at 3.45 Å. The spins form alternating (120) layers, 2.0 Å apart. The pairs that O bridges at over 140° are Fe–O–Fe at 3.53 Å (141°), all opposed. The moments within atomic spheres, whose radii are about 0.4 of each atom's shortest bond and so grow with it, are Fe1 ±3.65, Fe2 ±3.66 μB. r²SCAN searched the magnetic orders from 85 collinear starts, and its best with opposed spins was then relaxed in B3LYP, as were parallel spins. In B3LYP it lies 346 meV per Fe below them. In r²SCAN itself, the best order with opposed spins lies 449 meV per Fe below parallel spins.", "r²SCAN had relaxed the crystal to 15.44 Å³ per atom.", "Band gap (B3LYP): 4.65 eV, direct, at the zone-boundary point k = (0.5, 0, 0). On this structure r²SCAN's gap is 2.78 eV, and direct. Here k is in the reciprocal axes of the conventional cell."]}, "run_times": {"this_calculation": ["The learned potential PET-OMat, first guess at the structure, which DFT may not use (64 atoms): 15 s on 4 vCPUs (AMD EPYC).", "r²SCAN single point, 90 runs (64 atoms, spin-polarised): from 11 s (6 k-points, light settings) to 2.0 min (48 k-points) on 16 vCPUs, summing to 41 min.", "r²SCAN single point, 3 runs (64 atoms): from 18 s (6 k-points, light settings) to 30 s (2 k-points, spin-polarised) on 4 vCPUs (AMD EPYC), summing to 78 s.", "r²SCAN relaxation, 3 runs (64 atoms, 8 k-points, spin-polarised): from 46 s to 88 s (both of those: 6 steps) on 16 vCPUs, summing to 3.3 min.", "B3LYP single point, 2 runs (64 atoms, 2 k-points, spin-polarised): 52 to 87 s each on 16 vCPUs.", "PBEsol+U single point, 2 runs (64 atoms, 4 k-points, spin-polarised): 26 to 33 s each on 4 vCPUs (AMD EPYC).", "B3LYP single point, 2 runs (64 atoms, 2 k-points, spin-polarised): 7.8 to 9.8 min each on 16 vCPUs (AMD EPYC).", "B3LYP relaxation, 2 runs (64 atoms, 2 k-points, spin-polarised): 1.8 min (6 steps) and 2.0 min (5 steps) on 16 vCPUs (AMD EPYC).", "r²SCAN single point with band energies, 3 runs (64 atoms, 40 k-points, spin-polarised): from 2.8 min (bands at 20 k-points) to 5.4 min (bands at 40 k-points) on 16 vCPUs, summing to 11 min.", "B3LYP single point with band energies (64 atoms, 4 k-points, bands at 1 k-point, spin-polarised): 2.3 min on 32 vCPUs (AMD EPYC).", "Together these used 23 vCPU-hours."]}}